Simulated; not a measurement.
{"formula": "MgCo2Ga2", "space_group": "P4/m", "property": "orbital make-up of the electronic states", "method": {"name": "r²SCAN, with Löwdin's projections of the states", "program": "our DFT code", "known_error": "In our tests on 61 crystals, our DFT code and VASP agreed within 0.05 eV on a centre and 1 point on a share nine times in ten, but another choice of orbitals often changes a share by 10 to 60% of itself, and typically moves a centre by 0.1 eV, or by 0.3 for an early metal's d and 0.7 for a metal's p."}, "notes": ["Our DFT code projects the states on free atoms' orbitals, made orthogonal by Löwdin's method, and our own script averages over energy, so counts and shares are approximate.", "A shell's centre is the mean energy of the middle 80% of its filled states, over all its element's atoms, and its marks are the means around their 10% and 90% points. Its count includes its share of the bonds, so a formally empty shell has one too.", "Energies are from the valence-band top, and states are counted down to −12 eV, or −17 for Ga 4s and Ga 4p. A shell may have gaps between its marks, so its centre is a mean and needn't be a level. Weight in a distant band can pull a mark far out, and the centre too.", "The shares of the highest filled and the lowest empty state are means over any states that are degenerate with them. Those within 0.3 eV can differ, since a flatter band nearby can outweigh that state.", "The rest of the states lies in shells that aren't named, such as most elements' outer s, or in no orbital, as between the atoms. Most metals' empty p shells aren't projected on, so their neighbours' counts and shares take in part of that weight.", "The remaining notes are on the crystal's structure and ground state.", "r²SCAN puts the magnetic metals Cr, Fe and Co too low in energy beside many of their compounds, so one that has been made can seem unstable, most of all where that element is among its competing phases.", "In an intermetallic compound, boride, carbide or silicide of a transition metal, the gap in r²SCAN can be too wide as well as too narrow.", "r²SCAN can choose the wrong magnetic order, or give one to a crystal that really has none."], "caution": "The crystal's structure or ground state is in some doubt; see the notes after the results.", "values": {"filled_shells": {"Co 3d": {"electrons_per_atom": 8.0, "centre_eV": -1.75, "lower_mark_eV": -3.4, "upper_mark_eV": -0.5}, "Ga 4s": {"electrons_per_atom": 1.2, "centre_eV": -7.18, "lower_mark_eV": -10.2, "upper_mark_eV": -3.2}, "Ga 4p": {"electrons_per_atom": 2.7, "centre_eV": -3.78, "lower_mark_eV": -8.0, "upper_mark_eV": -1.1}}, "shares_within_0.3_eV_of_the_valence_band_top_percent": {"Co 3d": 76, "Ga 4p": 11, "Ga 4s": 2, "the rest": 11}, "shares_within_0.3_eV_of_the_conduction_band_bottom_percent": {"Co 3d": 74, "Ga 4p": 14, "Ga 4s": 2, "the rest": 10}, "shares_of_the_highest_filled_state_percent": {"Co 3d": 64, "Ga 4p": 12, "Ga 4s": 1, "the rest": 23}, "shares_of_the_lowest_empty_state_percent": {"Co 3d": 83, "Ga 4p": 8, "Ga 4s": 1, "the rest": 8}}, "structure": {"cell": {"a": 6.94, "c": 2.802}, "sites": [["Mg", "1a", 0, 0, 0], ["Mg", "1c", 0.5, 0.5, 0], ["Co", "4k", 0.1576, 0.32, 0.5], ["Ga", "4j", 0.1367, 0.6241, 0]], "relaxed_in": "r²SCAN", "starting_structure": "a calculated one from the Alexandria database"}, "ground_state": {"method": "r²SCAN", "program": "our DFT code", "energy_above_hull_meV_per_atom": 75, "magnetic_order": "antiferromagnetic"}, "notes_on_the_results": {"notes": ["The remaining notes are on the crystal's structure and ground state.", "The crystal's relaxation began in space group P4/mbm with 10 atoms in the primitive cell, and didn't keep that symmetry.", "Against the structure on which the magnetic orders were first compared, the lowest one's relaxation strains the crystal by up to 2.1% and shifts atoms by up to 0.14 Å."]}, "run_times": {"this_property": ["Our DFT code, r²SCAN single point with density of states (20 atoms, 6×6×6 k-mesh, 12×12×12 k-mesh for the density of states, spin-polarised): 2.5 min on 16 vCPUs (AMD EPYC)."]}}